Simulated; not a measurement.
{"formula": "TmCd", "space_group": "Pm-3m", "property": "the elastic constants, and the bulk, shear and Young's moduli", "method": {"name": "small strains, starting from the crystal as relaxed in PBE+D3", "program": "our DFT code", "run_in": "PBE+D3", "as_run": ["Our DFT code strained the relaxed crystal, in PBE+D3."], "in_general": "The cell is strained slightly along each independent direction, its atoms are relaxed, and the elastic constants are read from the stresses, in the ground state's own method and magnetic order. The moduli are Hill's means for a dense polycrystal at 0 K. They say how a perfect crystal gives at first, and nothing of when it yields or breaks. Our DFT code, VASP or ABINIT gives the forces and stresses, and our own scripts fit the constants to them. Outside our DFT code they also relax the atoms, and they correct VASP's stress for its cutoff.", "caveats": ["Our PAW files hold the 4f electrons of Tm in the core, as those of a trivalent ion, so its 4f moments and levels are left out unless a method treats that shell by name."]}, "notes": ["Our DFT code strained the relaxed crystal, in PBE+D3."], "caution": "Some of these results are doubtful; see the notes after them.", "values": {"bulk_modulus_in_GPa": 67, "shear_modulus_in_GPa": 31, "Young's_modulus_in_GPa": 80}, "structure": {"cell": {"a": 3.646}, "sites": [["Tm", "1a", 0, 0, 0], ["Cd", "1b", 0.5, 0.5, 0.5]], "relaxed_in": "PBE+D3", "starting_structure": "a measured one from the Crystallography Open Database"}, "notes_on_the_results": {"notes": ["Elastic constants in GPa (atoms relaxed under strains of about 2%): C₁₁ = 86.1, C₁₂ = 57.1, C₄₄ = 50.8.", "A polycrystal, by Hill's mean: bulk modulus 66.8 GPa, shear modulus 30.8 GPa, Young's modulus 80.1 GPa, Poisson's ratio 0.30. The crystal is so anisotropic that the mean is only a rough guide, since Reuss's and Voigt's bounds put the shear modulus between 25.4 and 36.3 GPa."]}, "run_times": {"this_calculation": ["Our DFT code, PBE+D3 relaxation in a fixed cell for the elastic constants, 2 runs (2 atoms, 22×22×22 k-mesh, 1 step): 4 to 7 s each on 16 vCPUs."]}}